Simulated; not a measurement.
{"film": "porous organosilicate glass (SiCOH) with two methyl groups to three Si", "gas": "HBr", "bond": "Si–O", "reaction": "Si–O + HBr → Si–Br + H–O", "method": "Plane-wave PAW DFT in VASP 6.6.1, at Γ, in fixed periodic cells with one molecule and no spin. The learned potential PET-MAD, with D3(BJ), proposed paths from each bond's roomiest sides, chose the bonds that DFT repeats, and chose the optimiser's steps. r²SCAN+rVV10 converged every minimum and saddle on its own forces at 400 eV, and relaxed down both sides of each saddle. Vibrations, and the energies that an outcome or a doubt quotes, are also at those settings. The other energies are single points at those structures, at 600 eV and with harder PAW datasets for most non-metals, in r²SCAN+rVV10, r²SCAN, rev-vdW-DF2 and PBE0-D3(BJ), of which the last three may prefer other structures. The top and the products were also tried as a triplet and with opposed spins, in r²SCAN+rVV10.", "cells": "The film is modelled by 5 periodic cells, with no surface, which were chosen from 12 for a low energy and a wide gap. Each was built from chosen groups, with no dangling bond, by Wooten, Winer and Weaire's bond switching on our own rough springs, at a chosen 1.12 g/cm³ and around a pore about 1 nm wide, so its chemistry is assumed, and a deposited film has more defects. The learned potential PET-MAD-S 1.6 then relaxed each, with or without a brief anneal, and kept whichever of 50 or more local disturbances lowered it, and r²SCAN+rVV10 relaxed it to zero stress. This record uses 3 of them, with their atoms relaxed again in VASP.", "atoms_in_a_cell": {"Si": 27, "C": 18, "O": 45, "H": 54}, "check_against_measurements": "These reactions missed our check against the literature, which is thin, and covers only H₂O and H₂ at Si–O, Ge–O, Si–Si and Si–N. With zero-point energies, r²SCAN+rVV10's lowest energies of reaction were 0.5 to 1.6 eV under four measured enthalpies, in silica, a sodium silicate and amorphous silicon, with one sign right. That mean error of 1.1 eV, or 530% of their size, misses both our first mark of 35% and the looser 0.3 eV that replaced it. Looking afterwards, we found each measured value between our lowest and typical ones, so these quickly made cells' most strained bonds are probably weaker than those that such measurements see. Only two of three measured orders were right, as H₂ came out harder to free from silicon than from its nitride. Two barriers met their mark of 25% on average, which says little: H₂'s release from silicon was 36% too high, and SiO₂'s typical barrier for H₂O matched a value that a model only extrapolates from the growth of cracks.", "known_errors": "In 14 such reactions of small molecules, all four functionals put the top too low against CCSD(T), by 0.16 to 0.23 eV on average (12 to 18%). So their agreement doesn't bound the error, and a rate may be 10³ to 10⁴ times too high at 25 °C, though tunnelling would raise the true one. Their energies of reaction were 0.03 to 0.05 eV off (4 to 8%). At 26 bonds in films, none of them a sulphide or selenide, our second DFT code agreed in r²SCAN+rVV10 to about 0.01 eV (1 to 2%). So did a 2×2×2 mesh, but for In₂O₃ and silicon's Si–Si, where it was 0.05 to 0.08 eV higher (3 to 13%). The search can miss the molecule's lowest pose near a bond, which leaves a barrier too low. The rest is by the learned potential. In a cell twice as wide, tops moved by 0.05 eV on average (3%) and products by 0.08 eV (13%), mostly down. The choice of random bonds leaves a typical value unsure by about 0.2 eV (11% of a top, and 27% of an energy of reaction), and a lowest value depends on these cells' few most strained bonds. In eight cases of silicon's compounds with no metal, a search with twice the effort moved no lowest or median top or energy of reaction by over 0.07 eV (7% of their mean size).", "definitions": "The molecule H–Y splits across one of the film's bonds M–X, to give M–Y and X–H. Here M is Si, X is O, and Y is the molecule's Br. Energies over the free gas include the strain of making room in a cell of fixed volume, which a surface would spare, and which can outweigh the bonds' own energies in a dense film or for a large molecule. The molecule reacts alone, inside the film. A second molecule, a surface, a charge or a radical can lower the barrier greatly. Other reactions, as where H goes to an atom that isn't bonded to M, weren't searched, and may be easier or end lower. These products too may lie lower once they have moved further apart. The top is the path's highest saddle, and the barrier counts from the lowest minimum found before it, which is usually the intact molecule near the bond or bound to M. Its way through the film to that minimum isn't included, and may be the slower step. The potential also proposed other forms of the molecule and of the products near the path's two ends, and the ways between those and the path weren't followed. The energy of reaction is that of the products' lowest form found. Where the film relaxed lower once the gas was taken away, energies count from that. Rates are for one bond, by harmonic transition-state theory, with no tunnelling or back reaction. Only the molecule, M, X and X's own H vibrate, none more softly than 60 cm⁻¹. A prefactor goes with the barrier as given, and so holds the zero-point term. The rate at 1 bar is the rate once there times the chance that a molecule is there, in equilibrium with an ideal gas, and free energies have each gas at 1 bar. The film needn't last at these temperatures.", "search": "The cells have 270 such bonds. The potential searched 24 at random, and 24 more whose tops or products were their cell's lowest in a quicker look at the rest. At the random ones it found a saddle at 21, products that didn't last at 2 and no path at 1. Those counts aren't DFT's.", "summary_eV": {"the lowest top over the free gas": {"r²SCAN+rVV10": 0.74, "r²SCAN": 0.96, "rev-vdW-DF2": 0.71, "PBE0-D3(BJ)": 0.77}, "the barrier at the bond with the lowest top": {"r²SCAN+rVV10": 1.08, "r²SCAN": 1.13, "rev-vdW-DF2": 0.99, "PBE0-D3(BJ)": 1.13}, "the lowest energy of reaction": {"r²SCAN+rVV10": -0.18, "r²SCAN": -0.01, "rev-vdW-DF2": -0.21, "PBE0-D3(BJ)": -0.26}, "a typical top over the free gas": {"r²SCAN+rVV10": 1.18, "r²SCAN": 1.4, "rev-vdW-DF2": 1.12, "PBE0-D3(BJ)": 1.16, "note": "It's over 3 bonds."}, "a typical barrier": {"r²SCAN+rVV10": 1.53, "r²SCAN": 1.58, "rev-vdW-DF2": 1.47, "PBE0-D3(BJ)": 1.54, "note": "It's over 3 bonds."}, "a typical energy of reaction": {"r²SCAN+rVV10": 0.29, "r²SCAN": 0.51, "rev-vdW-DF2": 0.32, "PBE0-D3(BJ)": 0.27, "note": "It's over 3 bonds."}}, "methods_agree_on": {"the sign of the lowest energy of reaction": true, "the sign of a typical energy of reaction": true, "the order of the bonds' tops": true, "the order of their energies of reaction": true}, "bonds": [{"cell": 1, "atoms_M_and_X": [6, 76], "chosen_for": "being typical", "outcome": "The path has one saddle. The barrier counts from another minimum of the molecule's, which lies 0.07 eV under the path's start. With the rest of the film held, the reacting atoms have no unstable vibration at the top, so their softest stands in for it, and any rate is rougher.", "over_the_free_gas_and_the_bare_film_eV": {"before the top": {"r²SCAN+rVV10": -0.34, "r²SCAN": -0.17, "rev-vdW-DF2": -0.33, "PBE0-D3(BJ)": -0.37}, "top": {"r²SCAN+rVV10": 1.18, "r²SCAN": 1.42, "rev-vdW-DF2": 1.11, "PBE0-D3(BJ)": 1.16}, "products": {"r²SCAN+rVV10": 0.08, "r²SCAN": 0.33, "rev-vdW-DF2": 0.14, "PBE0-D3(BJ)": 0.06}}, "barrier_eV": {"r²SCAN+rVV10": 1.52, "r²SCAN": 1.59, "rev-vdW-DF2": 1.43, "PBE0-D3(BJ)": 1.53}, "r²SCAN+rVV10": {"zero-point_energies_to_add_eV": {"before the top": 0.05, "top": 0.12, "products": 0.14}, "bare_film": {"M's_neighbours_Å": "O 1.61, O 1.61, O 1.62, O 1.62", "X's_neighbours_Å": "Si 1.62, Si 1.63", "angles_at_X_from_M_degrees": [141], "distances_Å": {"M–X": 1.62}, "Bader_charges": {"M": 3.27, "X": -1.64}, "gap_at_Γ_eV": {"r²SCAN+rVV10": 6.24, "PBE0-D3(BJ)": 7.77}}, "before the top": {"distances_Å": {"M–X": 1.62, "M–Y": 4.04, "Y–H": 1.45, "X–H": 3.3}, "Bader_charges": {"M": 3.27, "X": -1.64, "Y": -0.25, "H": 0.22}, "Y's_neighbours_Å": "H 1.45", "gap_at_Γ_eV": {"r²SCAN+rVV10": 6.02, "PBE0-D3(BJ)": 7.42}}, "top": {"distances_Å": {"M–X": 2.21, "M–Y": 2.41, "Y–H": 2.16, "X–H": 0.98}, "Bader_charges": {"M": 3.12, "X": -1.48, "Y": -0.67, "H": 0.64}, "gap_at_Γ_eV": {"r²SCAN+rVV10": 5.39, "PBE0-D3(BJ)": 6.84}}, "products": {"distances_Å": {"M–X": 3.84, "M–Y": 2.21, "Y–H": 3.03, "X–H": 0.97}, "Bader_charges": {"M": 3.14, "X": -1.48, "Y": -0.71, "H": 0.65}, "Y's_neighbours_Å": "Si 2.21", "gap_at_Γ_eV": {"r²SCAN+rVV10": 5.93, "PBE0-D3(BJ)": 7.37}}, "atoms_about_M_at_the_top_Å": "Si(M) 0.00 0.00 0.00; O -0.91 1.28 -0.35; O -0.02 -0.33 1.60; O 1.58 0.43 -0.19; O(X) 0.36 -0.70 -2.06; Br(Y) -1.61 -1.75 -0.38; H(H) -0.34 -1.39 -2.09; H 2.18 -2.36 -0.85; Si 0.89 -0.19 -3.58; O 0.28 1.28 -3.82; H -0.82 -3.53 -2.62; C 2.72 -0.17 -3.63; O 0.26 -1.24 -4.63; H 0.90 -3.74 -2.99; C -0.11 -3.81 -3.41", "rates": {"25 °C": {"log10_prefactor_per_s": 10.5, "log10_rate_once_there_per_s": -15.1, "log10_rate_at_1_bar_per_s": -17.1, "its_range_over_the_methods": [-21.3, -16.0], "free_energy_of_reaction_eV": 0.66}, "400 °C": {"log10_prefactor_per_s": 11.2, "log10_rate_once_there_per_s": -0.2, "log10_rate_at_1_bar_per_s": -4.9, "its_range_over_the_methods": [-6.7, -4.4], "free_energy_of_reaction_eV": 1.22}, "900 °C": {"log10_prefactor_per_s": 11.4, "log10_rate_once_there_per_s": 4.9, "log10_rate_at_1_bar_per_s": -0.6, "its_range_over_the_methods": [-1.7, -0.3], "free_energy_of_reaction_eV": 1.93}}}}, {"cell": 1, "atoms_M_and_X": [15, 78], "chosen_for": "low products", "outcome": "The path has one saddle. With the rest of the film held, the reacting atoms have no unstable vibration at the top, so their softest stands in for it, and any rate is rougher. The products' lowest form is 0.10 eV under the path's own end.", "over_the_free_gas_and_the_bare_film_eV": {"before the top": {"r²SCAN+rVV10": -0.36, "r²SCAN": -0.17, "rev-vdW-DF2": -0.33, "PBE0-D3(BJ)": -0.38}, "top": {"r²SCAN+rVV10": 0.83, "r²SCAN": 1.09, "rev-vdW-DF2": 0.83, "PBE0-D3(BJ)": 0.82}, "products": {"r²SCAN+rVV10": -0.18, "r²SCAN": -0.01, "rev-vdW-DF2": -0.21, "PBE0-D3(BJ)": -0.26}}, "barrier_eV": {"r²SCAN+rVV10": 1.19, "r²SCAN": 1.25, "rev-vdW-DF2": 1.16, "PBE0-D3(BJ)": 1.2}, "r²SCAN+rVV10": {"zero-point_energies_to_add_eV": {"before the top": 0.05, "top": 0.12, "products": 0.13}, "bare_film": {"M's_neighbours_Å": "O 1.63, O 1.63, O 1.63, C 1.84", "X's_neighbours_Å": "Si 1.63, Si 1.63", "angles_at_X_from_M_degrees": [151], "distances_Å": {"M–X": 1.63}, "Bader_charges": {"M": 3.16, "X": -1.65}, "gap_at_Γ_eV": {"r²SCAN+rVV10": 6.24, "PBE0-D3(BJ)": 7.77}}, "before the top": {"distances_Å": {"M–X": 1.65, "M–Y": 4.21, "Y–H": 1.45, "X–H": 1.88}, "Bader_charges": {"M": 3.15, "X": -1.63, "Y": -0.24, "H": 0.23}, "Y's_neighbours_Å": "H 1.45", "gap_at_Γ_eV": {"r²SCAN+rVV10": 6.12, "PBE0-D3(BJ)": 7.53}}, "top": {"distances_Å": {"M–X": 1.92, "M–Y": 2.55, "Y–H": 2.18, "X–H": 0.99}, "Bader_charges": {"M": 2.99, "X": -1.51, "Y": -0.68, "H": 0.64}, "gap_at_Γ_eV": {"r²SCAN+rVV10": 5.24, "PBE0-D3(BJ)": 6.58}}, "products": {"distances_Å": {"M–X": 4.5, "M–Y": 2.25, "Y–H": 2.48, "X–H": 0.97}, "Bader_charges": {"M": 3.02, "X": -1.47, "Y": -0.71, "H": 0.64}, "Y's_neighbours_Å": "Si 2.25", "gap_at_Γ_eV": {"r²SCAN+rVV10": 6.14, "PBE0-D3(BJ)": 7.59}}, "atoms_about_M_at_the_top_Å": "Si(M) 0.00 0.00 0.00; O 1.03 0.94 0.84; O -1.15 0.99 -0.69; C -1.04 -0.88 1.28; O(X) 0.88 0.17 -1.70; H(H) 1.50 -0.60 -1.74; H -0.37 -1.29 2.04; H -1.72 -0.15 1.73; H -1.62 -1.70 0.86; Br(Y) 1.24 -2.21 -0.31; Si 0.84 1.29 -3.00; O 3.44 0.55 -0.01; O 0.81 2.76 -2.38; C -0.62 0.91 -4.03; O 2.21 1.03 -3.81; H 3.29 -1.69 -2.92; H 2.93 -4.33 0.52", "rates": {"25 °C": {"log10_prefactor_per_s": 10.5, "log10_rate_once_there_per_s": -9.5, "log10_rate_at_1_bar_per_s": -11.3, "its_range_over_the_methods": [-15.6, -11.2], "free_energy_of_reaction_eV": 0.38}, "400 °C": {"log10_prefactor_per_s": 11.2, "log10_rate_once_there_per_s": 2.3, "log10_rate_at_1_bar_per_s": -2.3, "its_range_over_the_methods": [-4.3, -2.3], "free_energy_of_reaction_eV": 0.92}, "900 °C": {"log10_prefactor_per_s": 11.4, "log10_rate_once_there_per_s": 6.3, "log10_rate_at_1_bar_per_s": 0.8, "its_range_over_the_methods": [-0.3, 0.9], "free_energy_of_reaction_eV": 1.6}}}}, {"cell": 2, "atoms_M_and_X": [20, 84], "chosen_for": "a low top", "outcome": "The path has one saddle. With the rest of the film held, the reacting atoms have no unstable vibration at the top, so their softest stands in for it, and any rate is rougher.", "over_the_free_gas_and_the_bare_film_eV": {"before the top": {"r²SCAN+rVV10": -0.41, "r²SCAN": -0.23, "rev-vdW-DF2": -0.39, "PBE0-D3(BJ)": -0.43}, "top": {"r²SCAN+rVV10": 0.86, "r²SCAN": 1.07, "rev-vdW-DF2": 0.79, "PBE0-D3(BJ)": 0.84}, "products": {"r²SCAN+rVV10": 0.1, "r²SCAN": 0.32, "rev-vdW-DF2": 0.1, "PBE0-D3(BJ)": 0.06}}, "barrier_eV": {"r²SCAN+rVV10": 1.27, "r²SCAN": 1.29, "rev-vdW-DF2": 1.18, "PBE0-D3(BJ)": 1.27}, "r²SCAN+rVV10": {"zero-point_energies_to_add_eV": {"before the top": 0.05, "top": 0.11, "products": 0.12}, "bare_film": {"M's_neighbours_Å": "O 1.62, O 1.63, O 1.64, C 1.83", "X's_neighbours_Å": "Si 1.62, Si 1.64", "angles_at_X_from_M_degrees": [133], "distances_Å": {"M–X": 1.64}, "Bader_charges": {"M": 3.16, "X": -1.64}, "gap_at_Γ_eV": {"r²SCAN+rVV10": 6.22, "PBE0-D3(BJ)": 7.7}}, "before the top": {"distances_Å": {"M–X": 1.65, "M–Y": 4.32, "Y–H": 1.45, "X–H": 1.87}, "Bader_charges": {"M": 3.15, "X": -1.63, "Y": -0.25, "H": 0.23}, "Y's_neighbours_Å": "H 1.45", "gap_at_Γ_eV": {"r²SCAN+rVV10": 6.08, "PBE0-D3(BJ)": 7.45}}, "top": {"distances_Å": {"M–X": 1.85, "M–Y": 2.74, "Y–H": 2.05, "X–H": 1.01}, "Bader_charges": {"M": 3.01, "X": -1.56, "Y": -0.68, "H": 0.66}, "gap_at_Γ_eV": {"r²SCAN+rVV10": 5.1, "PBE0-D3(BJ)": 6.43}}, "products": {"distances_Å": {"M–X": 3.17, "M–Y": 2.26, "Y–H": 2.35, "X–H": 0.97}, "Bader_charges": {"M": 3.02, "X": -1.47, "Y": -0.71, "H": 0.64}, "Y's_neighbours_Å": "Si 2.26", "gap_at_Γ_eV": {"r²SCAN+rVV10": 6.19, "PBE0-D3(BJ)": 7.67}}, "atoms_about_M_at_the_top_Å": "Si(M) 0.00 0.00 0.00; O 0.31 -1.55 0.35; O 0.09 0.23 -1.63; C 1.40 1.05 0.60; O(X) -1.83 -0.14 -0.25; H(H) -2.25 0.15 0.62; H 2.28 0.81 -0.02; H 1.62 0.84 1.65; H 1.18 2.11 0.50; Br(Y) -1.26 0.99 2.22; Si -2.74 -0.48 -1.64; O -2.14 -1.80 -2.30; O -2.73 0.77 -2.63; O -4.21 -0.73 -1.04; H -2.07 -0.20 4.37", "rates": {"25 °C": {"log10_prefactor_per_s": 10.8, "log10_rate_once_there_per_s": -10.6, "log10_rate_at_1_bar_per_s": -11.5, "its_range_over_the_methods": [-15.0, -10.4], "free_energy_of_reaction_eV": 0.65}, "400 °C": {"log10_prefactor_per_s": 11.3, "log10_rate_once_there_per_s": 1.8, "log10_rate_at_1_bar_per_s": -2.4, "its_range_over_the_methods": [-4.0, -1.9], "free_energy_of_reaction_eV": 1.19}, "900 °C": {"log10_prefactor_per_s": 11.5, "log10_rate_once_there_per_s": 6.0, "log10_rate_at_1_bar_per_s": 0.8, "its_range_over_the_methods": [-0.1, 1.1], "free_energy_of_reaction_eV": 1.88}}}}, {"cell": 2, "atoms_M_and_X": [21, 69], "chosen_for": "being typical", "outcome": "The path has 2 saddles. The products' lowest form is 0.17 eV under the path's own end.", "over_the_free_gas_and_the_bare_film_eV": {"before the top": {"r²SCAN+rVV10": -0.39, "r²SCAN": -0.18, "rev-vdW-DF2": -0.38, "PBE0-D3(BJ)": -0.41}, "top": {"r²SCAN+rVV10": 1.26, "r²SCAN": 1.5, "rev-vdW-DF2": 1.22, "PBE0-D3(BJ)": 1.24}, "products": {"r²SCAN+rVV10": 0.43, "r²SCAN": 0.61, "rev-vdW-DF2": 0.41, "PBE0-D3(BJ)": 0.4}}, "barrier_eV": {"r²SCAN+rVV10": 1.65, "r²SCAN": 1.68, "rev-vdW-DF2": 1.59, "PBE0-D3(BJ)": 1.65}, "r²SCAN+rVV10": {"zero-point_energies_to_add_eV": {"before the top": 0.04, "top": 0.12, "products": 0.13}, "top's_imaginary_wavenumber_with_the_rest_of_the_film_held_per_cm": 337, "each_step's_start,_saddle_and_end_over_the_path's_start,_at_the_search's_settings,_eV": [[0.0, 1.65, 1.45], [1.45, 1.56, 1.04]], "bare_film": {"M's_neighbours_Å": "O 1.61, O 1.61, O 1.61, O 1.62", "X's_neighbours_Å": "Si 1.61, Si 1.62", "angles_at_X_from_M_degrees": [143], "distances_Å": {"M–X": 1.61}, "Bader_charges": {"M": 3.27, "X": -1.64}, "gap_at_Γ_eV": {"r²SCAN+rVV10": 6.22, "PBE0-D3(BJ)": 7.7}}, "before the top": {"distances_Å": {"M–X": 1.6, "M–Y": 3.9, "Y–H": 1.44, "X–H": 2.93}, "Bader_charges": {"M": 3.27, "X": -1.64, "Y": -0.23, "H": 0.23}, "Y's_neighbours_Å": "H 1.44", "gap_at_Γ_eV": {"r²SCAN+rVV10": 6.16, "PBE0-D3(BJ)": 7.52}}, "top": {"distances_Å": {"M–X": 1.79, "M–Y": 2.63, "Y–H": 3.37, "X–H": 0.97}, "Bader_charges": {"M": 3.2, "X": -1.51, "Y": -0.73, "H": 0.67}, "gap_at_Γ_eV": {"r²SCAN+rVV10": 4.39, "PBE0-D3(BJ)": 5.67}}, "products": {"distances_Å": {"M–X": 3.28, "M–Y": 2.23, "Y–H": 2.63, "X–H": 0.96}, "Bader_charges": {"M": 3.15, "X": -1.45, "Y": -0.71, "H": 0.63}, "Y's_neighbours_Å": "Si 2.23", "gap_at_Γ_eV": {"r²SCAN+rVV10": 6.14, "PBE0-D3(BJ)": 7.56}}, "atoms_about_M_at_the_top_Å": "Si(M) 0.00 0.00 0.00; O -0.52 -0.89 -1.23; O 1.35 -0.02 0.88; O -1.01 -0.61 1.19; O(X) -0.80 1.60 0.12; H(H) -0.43 2.14 0.84; Br(Y) 1.47 1.24 -1.79; Si -0.86 -1.88 2.17; Si -2.11 2.36 -0.73; O -3.09 1.16 -1.12; H -0.94 2.64 -2.85; C -1.46 3.30 -2.15; O -2.69 3.27 0.47; H 3.28 -0.03 -3.71", "rates": {"25 °C": {"log10_prefactor_per_s": 10.9, "log10_rate_once_there_per_s": -17.0, "log10_rate_at_1_bar_per_s": -18.0, "its_range_over_the_methods": [-22.0, -17.3], "free_energy_of_reaction_eV": 0.99}, "400 °C": {"log10_prefactor_per_s": 11.7, "log10_rate_once_there_per_s": -0.6, "log10_rate_at_1_bar_per_s": -4.8, "its_range_over_the_methods": [-6.6, -4.5], "free_energy_of_reaction_eV": 1.54}, "900 °C": {"log10_prefactor_per_s": 12.0, "log10_rate_once_there_per_s": 4.9, "log10_rate_at_1_bar_per_s": -0.2, "its_range_over_the_methods": [-1.2, 0.0], "free_energy_of_reaction_eV": 2.22}}}}, {"cell": 3, "atoms_M_and_X": [1, 77], "chosen_for": "a low top", "outcome": "The path has one saddle. With the rest of the film held, the reacting atoms have no unstable vibration at the top, so their softest stands in for it, and any rate is rougher.", "over_the_free_gas_and_the_bare_film_eV": {"before the top": {"r²SCAN+rVV10": -0.34, "r²SCAN": -0.17, "rev-vdW-DF2": -0.28, "PBE0-D3(BJ)": -0.36}, "top": {"r²SCAN+rVV10": 0.74, "r²SCAN": 0.96, "rev-vdW-DF2": 0.71, "PBE0-D3(BJ)": 0.77}, "products": {"r²SCAN+rVV10": -0.17, "r²SCAN": -0.02, "rev-vdW-DF2": -0.17, "PBE0-D3(BJ)": -0.2}}, "barrier_eV": {"r²SCAN+rVV10": 1.08, "r²SCAN": 1.13, "rev-vdW-DF2": 0.99, "PBE0-D3(BJ)": 1.13}, "r²SCAN+rVV10": {"zero-point_energies_to_add_eV": {"before the top": 0.04, "top": 0.11, "products": 0.12}, "bare_film": {"M's_neighbours_Å": "O 1.63, O 1.64, O 1.64, C 1.83", "X's_neighbours_Å": "Si 1.63, Si 1.64", "angles_at_X_from_M_degrees": [128], "distances_Å": {"M–X": 1.64}, "Bader_charges": {"M": 3.14, "X": -1.64}, "gap_at_Γ_eV": {"r²SCAN+rVV10": 6.33, "PBE0-D3(BJ)": 7.82}}, "before the top": {"distances_Å": {"M–X": 1.65, "M–Y": 4.03, "Y–H": 1.44, "X–H": 3.33}, "Bader_charges": {"M": 3.14, "X": -1.64, "Y": -0.21, "H": 0.21}, "Y's_neighbours_Å": "H 1.44", "gap_at_Γ_eV": {"r²SCAN+rVV10": 6.14, "PBE0-D3(BJ)": 7.54}}, "top": {"distances_Å": {"M–X": 1.89, "M–Y": 2.7, "Y–H": 2.07, "X–H": 1.01}, "Bader_charges": {"M": 2.98, "X": -1.55, "Y": -0.66, "H": 0.66}, "gap_at_Γ_eV": {"r²SCAN+rVV10": 5.07, "PBE0-D3(BJ)": 6.4}}, "products": {"distances_Å": {"M–X": 3.23, "M–Y": 2.24, "Y–H": 2.97, "X–H": 0.97}, "Bader_charges": {"M": 3.02, "X": -1.47, "Y": -0.71, "H": 0.66}, "Y's_neighbours_Å": "Si 2.24", "gap_at_Γ_eV": {"r²SCAN+rVV10": 6.03, "PBE0-D3(BJ)": 7.38}}, "atoms_about_M_at_the_top_Å": "Si(M) 0.00 0.00 0.00; O 0.10 -1.63 -0.05; O 0.91 0.45 1.32; C 0.93 0.83 -1.38; O(X) -1.51 0.15 1.13; H(H) -2.28 0.24 0.49; H 2.00 0.74 -1.16; H 0.69 0.36 -2.33; H 0.66 1.89 -1.44; Br(Y) -2.17 0.38 -1.57; Si 0.03 -2.72 1.15; Si -1.69 -0.78 2.55; O -0.58 -1.93 2.46; O -1.43 0.13 3.84; O -3.17 -1.37 2.50; O -4.83 0.20 1.29", "rates": {"25 °C": {"log10_prefactor_per_s": 10.7, "log10_rate_once_there_per_s": -7.6, "log10_rate_at_1_bar_per_s": -9.5, "its_range_over_the_methods": [-13.2, -9.0], "free_energy_of_reaction_eV": 0.37}, "400 °C": {"log10_prefactor_per_s": 11.2, "log10_rate_once_there_per_s": 3.1, "log10_rate_at_1_bar_per_s": -1.5, "its_range_over_the_methods": [-3.2, -1.3], "free_energy_of_reaction_eV": 0.9}, "900 °C": {"log10_prefactor_per_s": 11.3, "log10_rate_once_there_per_s": 6.6, "log10_rate_at_1_bar_per_s": 1.3, "its_range_over_the_methods": [0.4, 1.4], "free_energy_of_reaction_eV": 1.55}}}}, {"cell": 3, "atoms_M_and_X": [9, 72], "chosen_for": "being typical", "outcome": "The path has one saddle. With the rest of the film held, the reacting atoms have no unstable vibration at the top, so their softest stands in for it, and any rate is rougher.", "over_the_free_gas_and_the_bare_film_eV": {"before the top": {"r²SCAN+rVV10": -0.34, "r²SCAN": -0.2, "rev-vdW-DF2": -0.34, "PBE0-D3(BJ)": -0.37}, "top": {"r²SCAN+rVV10": 1.09, "r²SCAN": 1.28, "rev-vdW-DF2": 1.04, "PBE0-D3(BJ)": 1.07}, "products": {"r²SCAN+rVV10": 0.37, "r²SCAN": 0.6, "rev-vdW-DF2": 0.4, "PBE0-D3(BJ)": 0.34}}, "barrier_eV": {"r²SCAN+rVV10": 1.43, "r²SCAN": 1.48, "rev-vdW-DF2": 1.38, "PBE0-D3(BJ)": 1.44}, "r²SCAN+rVV10": {"zero-point_energies_to_add_eV": {"before the top": 0.04, "top": 0.12, "products": 0.13}, "bare_film": {"M's_neighbours_Å": "O 1.62, O 1.62, O 1.63, C 1.84", "X's_neighbours_Å": "Si 1.62, Si 1.62", "angles_at_X_from_M_degrees": [141], "distances_Å": {"M–X": 1.62}, "Bader_charges": {"M": 3.15, "X": -1.64}, "gap_at_Γ_eV": {"r²SCAN+rVV10": 6.33, "PBE0-D3(BJ)": 7.82}}, "before the top": {"distances_Å": {"M–X": 1.64, "M–Y": 4.29, "Y–H": 1.44, "X–H": 1.97}, "Bader_charges": {"M": 3.15, "X": -1.63, "Y": -0.23, "H": 0.22}, "Y's_neighbours_Å": "H 1.44", "gap_at_Γ_eV": {"r²SCAN+rVV10": 6.01, "PBE0-D3(BJ)": 7.4}}, "top": {"distances_Å": {"M–X": 1.93, "M–Y": 2.55, "Y–H": 2.07, "X–H": 0.99}, "Bader_charges": {"M": 2.99, "X": -1.54, "Y": -0.67, "H": 0.66}, "gap_at_Γ_eV": {"r²SCAN+rVV10": 5.36, "PBE0-D3(BJ)": 6.68}}, "products": {"distances_Å": {"M–X": 3.46, "M–Y": 2.21, "Y–H": 3.03, "X–H": 0.97}, "Bader_charges": {"M": 3.01, "X": -1.48, "Y": -0.7, "H": 0.66}, "Y's_neighbours_Å": "Si 2.21", "gap_at_Γ_eV": {"r²SCAN+rVV10": 6.05, "PBE0-D3(BJ)": 7.44}}, "atoms_about_M_at_the_top_Å": "Si(M) 0.00 0.00 0.00; O 1.02 -0.67 -1.09; O -0.92 -1.17 0.73; C 1.09 0.55 1.43; O(X) -1.39 0.12 -1.33; H(H) -1.42 1.10 -1.50; H 1.83 1.28 1.09; H 0.49 1.03 2.21; H 1.61 -0.31 1.87; Br(Y) -0.32 2.49 -0.43; Si -2.12 -0.83 -2.52; C -1.14 -2.33 -2.86; O -3.60 -1.19 -2.02; H -3.99 1.61 -0.65; O -2.19 0.23 -3.76", "rates": {"25 °C": {"log10_prefactor_per_s": 10.4, "log10_rate_once_there_per_s": -13.8, "log10_rate_at_1_bar_per_s": -15.7, "its_range_over_the_methods": [-18.8, -14.8], "free_energy_of_reaction_eV": 0.93}, "400 °C": {"log10_prefactor_per_s": 11.0, "log10_rate_once_there_per_s": 0.3, "log10_rate_at_1_bar_per_s": -4.4, "its_range_over_the_methods": [-5.7, -3.9], "free_energy_of_reaction_eV": 1.47}, "900 °C": {"log10_prefactor_per_s": 11.2, "log10_rate_once_there_per_s": 5.0, "log10_rate_at_1_bar_per_s": -0.4, "its_range_over_the_methods": [-1.1, -0.1], "free_energy_of_reaction_eV": 2.15}}}}], "run_times": ["r²SCAN+rVV10 relaxation of the film alone, in VASP, 3 runs (144 atoms): 348 to 541 s each on 16 vCPUs (AMD EPYC).", "a search for the reaction's paths with the learned potential PET-MAD and D3(BJ), 3 runs (146 atoms): 5,162 to 7,757 s each on 8 vCPUs (AMD EPYC, Intel Xeon).", "r²SCAN+rVV10 search for the saddle and its two sides, in VASP, with the learned potential PET-MAD choosing the steps, 6 runs (146 atoms): 2,933 to 4,959 s each on 16 vCPUs (AMD EPYC, Intel Xeon).", "r²SCAN+rVV10 relaxation of the products, in VASP, with the learned potential PET-MAD choosing the steps, 6 runs (146 atoms): 319 to 911 s each on 16 vCPUs (AMD EPYC).", "single points in r²SCAN+rVV10, then rev-vdW-DF2, then r²SCAN, then PBE0-D3(BJ), in VASP, 22 runs (2 to 146 atoms): 338 to 2,576 s each on 16 vCPUs (AMD EPYC, Intel Xeon).", "r²SCAN+rVV10 vibrations of the reacting atoms, by finite differences, in VASP, 24 runs (144 to 146 atoms): 725 to 2,182 s each on 16 vCPUs (AMD EPYC, Intel Xeon).", "r²SCAN+rVV10 single points with no spin, opposed spins and as a triplet, in VASP, 12 runs (146 atoms): 648 to 3,886 s each on 16 vCPUs (AMD EPYC, Intel Xeon).", "r²SCAN+rVV10 relaxation of the film once the gas is taken out, in VASP, with the learned potential PET-MAD choosing the steps, 6 runs (144 atoms): 211 to 2,915 s each on 16 vCPUs (AMD EPYC, Intel Xeon).", "r²SCAN+rVV10 relaxation and vibrations of the free gas, in VASP (2 atoms): 370 s on 16 vCPUs (AMD EPYC)."]}